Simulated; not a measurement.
{"molecule": "Mn(MeCp)(CO)", "what": "How carbonyl(methylcyclopentadienyl)manganese ionises, takes up an electron and breaks into ions, in the gas", "formula": "C7H7MnO", "ligands": {"MeCp": "methylcyclopentadienyl", "CO": "carbonyl"}, "about": "Each species is calculated as one molecule in vacuum, in its lowest form found. Molecules are chosen to fill series, and some have never been made.", "series": ["The ions of M(MeCp)(CO), in the gas", "The ions of Mn(CO)X, in the gas", "The ions of Mn(MeCp)(CO)ₙ, in the gas", "Ions by the loss of MeCp from M(MeCp)(CO), in the gas", "Ions by the loss of X from Mn(CO)X, in the gas", "Ions by the loss of MeCp from Mn(MeCp)(CO)ₙ, in the gas", "Ions by the loss of CO from M(MeCp)(CO), in the gas", "Ions by the loss of CO from Mn(CO)X, in the gas", "Ions by the loss of CO from Mn(MeCp)(CO)ₙ, in the gas"], "method": {"program": "PySCF 2.15.1, with density fitting. Our own code converges most of its orbitals, by direct minimisation, moves the atoms, and does some of its sums in a faster order.", "structures": "Relaxed in ωB97X-D3(BJ) and def2-TZVP (def2-SVP on C and H past 12 atoms), with core potentials beyond Kr, and with diffuse s and p functions for an anion. Differences of its forces gave the harmonic vibrations. Hirshfeld's charges and spins rest on spherical, spin-restricted Hartree–Fock atoms in their ground configurations, with fractional fillings.", "search": "A neutral's shapes, conformers and spins were searched with the learned potential OrbMol-v2, and then with DFT. Each ion was relaxed in its likely spins, first in def2-SVP, from the neutral's structure, from forms that the potential proposed and, with up to 8 atoms, from stretched and bent ones. It's the lowest form that any start reached, even if its bonds changed. Other isomers weren't searched for, and may lie lower. For Mn(CO)⁺ and Mn(CO)⁻, a low form with other bonds that the search had passed over was then tried in ωB97M-V. Whatever its spin, such a further form is given only if, with the shared terms, it's over 0.05 eV below the first in ωB97M-V, and below it in another functional too.", "energies": "Differences of single points on those structures, with all electrons and scalar relativity (X2C), in x2c-TZVPPall with diffuse s, p and d functions (on H, x2c-TZVPall with a diffuse s). Each electronic state is the lowest found in ωB97X-D3(BJ), and the other methods start from it. Open shells are unrestricted, and so is a singlet where that was found to lower it. The main method is ωB97M-V, whose VV10 term is added after convergence, and B2GP-PLYP is a double hybrid. Each species has the spin that is lowest in ωB97M-V, unless all three other functionals put another lower. PBE0, and r²SCAN more so, tend to spread a hole or an extra electron too widely, which makes such ions too stable. An anion counts only if it holds its electron, in ωB97M-V and at its own structure, since the energy of one that doesn't depends on the basis.", "CCSD(T)": "On BHandHLYP's determinant of the same state, in x2c-QZVPPall with diffuse s to f functions (on H, x2c-TZVPPall with diffuse s and p). The empty orbitals are cut to the natural ones with fillings over about 10⁻⁴, and MP2 adds the rest. The valence is correlated, with the outer core of groups 1 to 12 and the filled d shell of groups 13 and 14. It isn't extrapolated to a complete basis.", "shared_terms": "Every method's value includes the same spin–orbit shift, from two-component X2C with Boettger's screening, in a split-valence basis, with 30% exact and 70% non-collinear Slater exchange, whose spin part is scaled where a transition metal's spin would otherwise change. In tests that scaling itself lowered a state by up to 0.14 eV (2% of an ionisation energy), and which states had it isn't recorded. The shift can also miss much of a degenerate level's lowering, which matters most in small radicals of heavy metals. Adiabatic values and thresholds are for 0 K, with the same unscaled zero-point energies. Vertical ones have none. An affinity is positive where the anion lies below the neutral.", "neutrals_whose_search_was_refined_in_PBE0-D3(BJ)_in_dft": ["MeCp", "Mn(MeCp)", "CO"]}, "checks_against_measurements": ["On 24 measured vertical ionisation energies of transition metals' compounds (d⁰ and d¹⁰ halides and oxides, metallocenes and two carbonyls), ωB97M-V is off by a mean of 0.22 eV (2.3%), which passes the limit of 5% that was set beforehand, as do its trends. It had no case like this one, so this counts as unchecked.", "On 23 measured adiabatic ionisation energies of transition metals' compounds (small oxides, carbonyls, Cp compounds and three monofluorides), ωB97M-V is off by a mean of 0.22 eV (2.9%), which passes the limit of 5% that was set beforehand, as do its trends. Its mean signed error is -1.8%, and its largest is 0.68 eV. Its differences between related molecules are 16% off, and 37 of the 38 that are clearly not zero have the right sign. The other methods' mean errors are PBE0-D3(BJ) 2.4% on 23, r²SCAN-D4 2.7% on 23, B2GP-PLYP-D3(BJ) 7.1% on 23, CCSD(T) 1.7% on 14.", "On 36 measured adiabatic electron affinities of transition metals' compounds (mostly oxides and carbonyls, with only two halides), ωB97M-V is off by a mean of 0.20 eV (9.8%), which passes the limit of 12% that was set beforehand, as do its trends. It had no case like this one, so this counts as unchecked.", "On 14 measured vertical detachment energies (two thirds of them of metal halides' closed-shell anions), ωB97M-V is off by a mean of 0.13 eV (2.7%), but that is too few to judge. It gave no value for 1 more. Its mean signed error is -2.0%, and its largest is 0.22 eV. Its differences between related molecules are 17% off, and 5 of the 5 that are clearly not zero have the right sign. The other methods' mean errors are PBE0-D3(BJ) 11.1% on 14, r²SCAN-D4 15.0% on 14, B2GP-PLYP-D3(BJ) 5.4% on 14, CCSD(T) 1.2% on 14.", "On 16 measured thresholds of dissociative ionisation (of halomethanes, three hydrides and three carbonyls), ωB97M-V is off by a mean of 0.25 eV (2.1%), which passes the limit of 3% that was set beforehand, as do its trends. It had no case like this one, so this counts as unchecked.", "Vertical affinities and the other thresholds have no check of their own."], "check_of_the_search": "120 of these molecules, of up to 25 atoms, were drawn at random and calculated again from other starts, with twice the search. Of 63 main-group ones, 59 kept their ionisation energies and adiabatic affinity within 0.05 eV (about 0.5% of an ionisation energy), and in 1 a value changed by over 0.2 eV or only one search found the ion. Of 57 with a transition metal, 54 kept their ionisation energies and adiabatic affinity within 0.05 eV (about 0.5% of an ionisation energy), and in none a value changed by over 0.2 eV or only one search found the ion.", "check_in_a_second_code": "Psi4 1.11 repeated ωB97M-V's single points for 56 small molecules drawn at random, from its own first guess and with no search for the electronic state. Of 99 adiabatic ionisation energies and affinities, 88 agree within 0.02 eV (about 0.2% of an ionisation energy, or 1% of an affinity), and 9 differ by over 0.1 eV. In 8 of those Psi4's total energies are the higher, as they would be if it stopped in a higher state. The median difference is 0.3 meV. ", "doubts": ["Some of these results are doubtful; see the notes after them."], "ionisation": {"vertical_ionisation_energy": {"eV": {"ωB97M-V": 6.46, "PBE0-D3(BJ)": 6.45, "r²SCAN-D4": 6.53, "B2GP-PLYP-D3(BJ)": 6.14, "CCSD(T)": 6.34}, "agreement": "They agree on its sign, and span 0.39 eV (6% of ωB97M-V's).", "of_which_eV": {"spin–orbit": 0.0}}, "adiabatic_ionisation_energy": {"eV": {"ωB97M-V": 6.01, "PBE0-D3(BJ)": 6.1, "r²SCAN-D4": 6.33, "B2GP-PLYP-D3(BJ)": 5.73, "CCSD(T)": 5.94}, "agreement": "They agree on its sign, and span 0.60 eV (10% of ωB97M-V's).", "of_which_eV": {"zero-point": 0.02, "spin–orbit": 0.0}}, "the_ion's_relaxation_from_the_neutral's_structure_in_ωB97M-V_eV": -0.46, "the_orbital_that_is_emptied_in_ωB97M-V": {"percent_on": {"Mn 3d": 46, "C 2p": 33, "O 2p": 17, "beyond the free atoms' filled and partly filled shells": 4}, "rms_radius_Å": 1.6, "without_that_electron_it_is_a": "sextet"}}, "attachment": {"vertical_electron_affinity": {"eV": {"ωB97M-V": 0.29, "PBE0-D3(BJ)": 0.32, "r²SCAN-D4": 0.56, "B2GP-PLYP-D3(BJ)": 0.01, "CCSD(T)": 0.2}, "agreement": "They leave its sign open, as one is within 0.05 eV of zero, and span 0.55 eV (190% of ωB97M-V's).", "of_which_eV": {"spin–orbit": 0.0}}, "adiabatic_electron_affinity": {"eV": {"ωB97M-V": 0.49, "PBE0-D3(BJ)": 0.59, "r²SCAN-D4": 0.86, "B2GP-PLYP-D3(BJ)": 0.47, "CCSD(T)": 0.67}, "agreement": "They agree on its sign, and span 0.39 eV (80% of ωB97M-V's).", "of_which_eV": {"zero-point": 0.06, "spin–orbit": 0.0}}, "anion's_vertical_detachment_energy": {"eV": {"ωB97M-V": 0.8, "PBE0-D3(BJ)": 0.85, "r²SCAN-D4": 1.07, "B2GP-PLYP-D3(BJ)": 0.7, "CCSD(T)": 0.9}, "agreement": "They agree on its sign, and span 0.37 eV (46% of ωB97M-V's).", "of_which_eV": {"spin–orbit": 0.0}}, "the_ion's_relaxation_from_the_neutral's_structure_in_ωB97M-V_eV": -0.15, "the_extra_electron's_orbital_in_the_relaxed_anion_in_ωB97M-V": {"percent_on": {"Mn 3d": 38, "C 2p": 36, "O 2p": 20, "beyond the free atoms' filled and partly filled shells": 5}, "rms_radius_Å": 1.7, "without_that_electron_it_is_a": "quintet"}}, "breaking": {"a_threshold_is": "The least energy that an electron has to bring, for two parts at rest in their lowest forms. An ion can appear later than that, since no barrier or rate of breaking is calculated, and attachment happens only at the molecule's resonances, which aren't calculated either. A negative threshold means that the step gives out energy. To break a bond into neutrals or an ion pair, an electron usually has to excite the molecule first, which can take several eV more than the energy given. Only the breaks that are listed were calculated, and another, such as one within a ligand or the loss of H2 or HX, may need less.", "breaks": [{"parts": [{"species": "Mn(CO)", "name": "carbonylmanganese", "spins": {"Mn(CO)": "sextet", "Mn(CO)⁺": "septet", "Mn(CO)⁻": "quintet"}, "in_ωB97M-V_eV": {"adiabatic ionisation energy": 7.12, "adiabatic electron affinity, to Mn(CO)⁻ (rearranged)": 0.16}, "notes": ["Mn(CO) has its CO only loosely held, 4.1 Å from Mn at the nearest, with no true bond.", "Mn(CO)⁻ has 1 new Mn–C contact at a bonding distance (2.06 Å)."]}, {"species": "MeCp", "name": "methylcyclopentadienyl radical", "spins": {"MeCp": "doublet", "MeCp⁺": "triplet", "MeCp⁻": "singlet"}, "in_ωB97M-V_eV": {"adiabatic ionisation energy": 8.0, "adiabatic electron affinity": 1.6}}], "thresholds": [{"bond dissociation energy at 0 K": "Mn(MeCp)(CO) → Mn(CO) + MeCp", "eV": {"ωB97M-V": 2.74, "PBE0-D3(BJ)": 3.27, "r²SCAN-D4": 3.84, "B2GP-PLYP-D3(BJ)": 2.58, "CCSD(T)": 2.93}, "agreement": "They agree on its sign, and span 1.26 eV (46% of ωB97M-V's).", "of_which_eV": {"zero-point": -0.17, "spin–orbit": 0.0}}, {"dissociative ionisation": "e⁻ + Mn(MeCp)(CO) → Mn(CO)⁺ + MeCp + 2 e⁻", "eV": {"ωB97M-V": 9.86, "PBE0-D3(BJ)": 9.87, "r²SCAN-D4": 10.24, "B2GP-PLYP-D3(BJ)": 9.41, "CCSD(T)": 9.86}, "agreement": "They agree on its sign, and span 0.83 eV (8% of ωB97M-V's).", "of_which_eV": {"zero-point": -0.14, "spin–orbit": 0.0}, "dissociation_energy_of_Mn(MeCp)(CO)⁺_into_these_in_ωB97M-V_eV": 3.85}, {"dissociative ionisation": "e⁻ + Mn(MeCp)(CO) → Mn(CO) + MeCp⁺ + 2 e⁻", "eV": {"ωB97M-V": 10.74, "PBE0-D3(BJ)": 11.17, "r²SCAN-D4": 11.68, "B2GP-PLYP-D3(BJ)": 10.46, "CCSD(T)": 11.01}, "agreement": "They agree on its sign, and span 1.22 eV (11% of ωB97M-V's).", "of_which_eV": {"zero-point": -0.14, "spin–orbit": 0.0}, "dissociation_energy_of_Mn(MeCp)(CO)⁺_into_these_in_ωB97M-V_eV": 4.73}, {"dissociative attachment": "e⁻ + Mn(MeCp)(CO) → Mn(CO)⁻ (rearranged) + MeCp", "eV": {"ωB97M-V": 2.58, "PBE0-D3(BJ)": 2.71, "r²SCAN-D4": 2.86, "B2GP-PLYP-D3(BJ)": 2.57, "CCSD(T)": 2.79}, "agreement": "They agree on its sign, and span 0.29 eV (11% of ωB97M-V's).", "of_which_eV": {"zero-point": -0.15, "spin–orbit": 0.0}, "dissociation_energy_of_Mn(MeCp)(CO)⁻_into_these_in_ωB97M-V_eV": 3.08}, {"dissociative attachment": "e⁻ + Mn(MeCp)(CO) → Mn(CO) + MeCp⁻", "eV": {"ωB97M-V": 1.14, "PBE0-D3(BJ)": 1.72, "r²SCAN-D4": 2.33, "B2GP-PLYP-D3(BJ)": 0.92, "CCSD(T)": 1.27}, "agreement": "They agree on its sign, and span 1.41 eV (124% of ωB97M-V's).", "of_which_eV": {"zero-point": -0.19, "spin–orbit": 0.0}, "dissociation_energy_of_Mn(MeCp)(CO)⁻_into_these_in_ωB97M-V_eV": 1.63}, {"ion pair": "e⁻ + Mn(MeCp)(CO) → Mn(CO)⁺ + MeCp⁻ + e⁻", "eV": {"ωB97M-V": 8.26, "PBE0-D3(BJ)": 8.33, "r²SCAN-D4": 8.74, "B2GP-PLYP-D3(BJ)": 7.76, "CCSD(T)": 8.2}, "agreement": "They agree on its sign, and span 0.98 eV (12% of ωB97M-V's).", "of_which_eV": {"zero-point": -0.16, "spin–orbit": 0.0}}]}, {"parts": [{"species": "Mn(MeCp)", "name": "(methylcyclopentadienyl)manganese", "spins": {"Mn(MeCp)": "septet", "Mn(MeCp)⁺": "sextet", "Mn(MeCp)⁻": "sextet"}, "in_ωB97M-V_eV": {"adiabatic ionisation energy": 6.5, "adiabatic electron affinity": 0.76}}, {"species": "CO", "name": "carbon monoxide", "spins": {"CO": "singlet", "CO⁺": "doublet"}, "in_ωB97M-V_eV": {"adiabatic ionisation energy": 14.21}, "notes": ["No form of CO⁻ was found that holds its electron and lies less than 1 eV above CO, in ωB97X-D3(BJ) and without zero-point energy."]}], "thresholds": [{"bond dissociation energy at 0 K": "Mn(MeCp)(CO) → Mn(MeCp) + CO", "eV": {"ωB97M-V": 0.67, "PBE0-D3(BJ)": 0.81, "r²SCAN-D4": 1.1, "B2GP-PLYP-D3(BJ)": 0.34, "CCSD(T)": 0.47}, "agreement": "They agree on its sign, and span 0.76 eV (113% of ωB97M-V's).", "of_which_eV": {"zero-point": -0.07, "spin–orbit": 0.0}}, {"dissociative ionisation": "e⁻ + Mn(MeCp)(CO) → Mn(MeCp)⁺ + CO + 2 e⁻", "eV": {"ωB97M-V": 7.18, "PBE0-D3(BJ)": 7.42, "r²SCAN-D4": 7.84, "B2GP-PLYP-D3(BJ)": 6.97, "CCSD(T)": 7.19}, "agreement": "They agree on its sign, and span 0.87 eV (12% of ωB97M-V's).", "of_which_eV": {"zero-point": -0.05, "spin–orbit": 0.0}, "dissociation_energy_of_Mn(MeCp)(CO)⁺_into_these_in_ωB97M-V_eV": 1.16}, {"dissociative ionisation": "e⁻ + Mn(MeCp)(CO) → Mn(MeCp) + CO⁺ + 2 e⁻", "eV": {"ωB97M-V": 14.89, "PBE0-D3(BJ)": 14.79, "r²SCAN-D4": 14.93, "B2GP-PLYP-D3(BJ)": 14.36, "CCSD(T)": 14.47}, "agreement": "They agree on its sign, and span 0.57 eV (4% of ωB97M-V's).", "of_which_eV": {"zero-point": -0.07, "spin–orbit": 0.0}, "dissociation_energy_of_Mn(MeCp)(CO)⁺_into_these_in_ωB97M-V_eV": 8.88}, {"dissociative attachment": "e⁻ + Mn(MeCp)(CO) → Mn(MeCp)⁻ + CO", "eV": {"ωB97M-V": -0.08, "PBE0-D3(BJ)": 0.3, "r²SCAN-D4": 0.8, "B2GP-PLYP-D3(BJ)": -0.42, "CCSD(T)": -0.15}, "agreement": "They disagree on its sign, and span 1.22 eV (1525% of ωB97M-V's).", "of_which_eV": {"zero-point": -0.1, "spin–orbit": 0.0}, "dissociation_energy_of_Mn(MeCp)(CO)⁻_into_these_in_ωB97M-V_eV": 0.41}, {"ion pair": "e⁻ + Mn(MeCp)(CO) → Mn(MeCp)⁻ + CO⁺ + e⁻", "eV": {"ωB97M-V": 14.13, "PBE0-D3(BJ)": 14.27, "r²SCAN-D4": 14.64, "B2GP-PLYP-D3(BJ)": 13.61, "CCSD(T)": 13.85}, "agreement": "They agree on its sign, and span 1.03 eV (7% of ωB97M-V's).", "of_which_eV": {"zero-point": -0.09, "spin–orbit": 0.0}}]}], "notes": ["In ωB97M-V the lowest dissociative ionisation here is e⁻ + Mn(MeCp)(CO) → Mn(MeCp)⁺ + CO + 2 e⁻, at 7.18 eV. It's the lowest in the other methods too.", "In ωB97M-V the lowest dissociative attachment here is e⁻ + Mn(MeCp)(CO) → Mn(MeCp)⁻ + CO, at -0.08 eV. It's the lowest in the other methods too."]}, "structures": [{"species": "Mn(MeCp)(CO)", "spin": "quintet", "⟨S²⟩_in_ωB97M-V": 6.29, "spins_relaxed": ["singlet", "triplet", "quintet"], "starts_relaxed": {"by the learned potential": 54, "by DFT": 5}, "in_ωB97X-D3(BJ)": {"parts": [{"part": "Mn", "count": 1, "Hirshfeld_charge_e": 0.24, "Hirshfeld_spin": 4.02}, {"part": "MeCp", "count": 1, "distances_Å": {"Mn–C": [2.251, 2.283, 2.286, 2.347, 2.358]}, "Hirshfeld_charge_e": -0.11, "Hirshfeld_spin": 0.2}, {"part": "CO", "count": 1, "distances_Å": {"Mn–C": 1.902}, "Hirshfeld_charge_e": -0.13, "Hirshfeld_spin": -0.22}], "angles_degrees": {"C–Mn–MeCp": [153]}, "zero_point_energy_eV": 3.246, "atoms_Å": "Mn 0.000 0.000 0.000; C 1.064 -1.783 1.096; C 1.555 -1.757 -0.238; C 2.992 -1.609 -0.657; C 0.437 -1.950 -1.104; C -0.737 -2.104 -0.307; C -0.346 -1.996 1.058; H 1.670 -1.660 1.994; H 3.075 -1.124 -1.641; H 3.558 -1.007 0.069; H 3.482 -2.594 -0.730; H 0.483 -2.005 -2.194; H -1.744 -2.307 -0.675; H -1.005 -2.086 1.923; C 0.457 1.837 0.185; O 0.784 2.939 0.312"}}, {"species": "Mn(MeCp)(CO)⁺", "spin": "sextet", "⟨S²⟩_in_ωB97M-V": 8.77, "spins_relaxed": ["doublet", "quartet", "sextet"], "starts_relaxed": {"by the learned potential": 44, "by DFT": 6}, "in_ωB97X-D3(BJ)": {"parts": [{"part": "Mn", "count": 1, "Hirshfeld_charge_e": 0.52, "Hirshfeld_spin": 4.53}, {"part": "MeCp", "count": 1, "distances_Å": {"Mn–C": [2.246, 2.246, 2.247, 2.248, 2.271]}, "Hirshfeld_charge_e": 0.21, "Hirshfeld_spin": 0.34}, {"part": "CO", "count": 1, "distances_Å": {"Mn–C": 2.159}, "Hirshfeld_charge_e": 0.28, "Hirshfeld_spin": 0.13}], "angles_degrees": {"C–Mn–MeCp": [179]}, "zero_point_energy_eV": 3.262, "atoms_Å": "Mn 0.000 0.000 0.000; C -1.788 -1.087 0.821; C -2.004 0.313 1.021; C -3.161 1.120 0.502; C -0.957 0.781 1.877; C -0.119 -0.325 2.219; C -0.633 -1.481 1.566; H -2.425 -1.748 0.231; H -3.540 0.724 -0.451; H -3.989 1.081 1.228; H -2.892 2.178 0.366; H -0.846 1.805 2.239; H 0.748 -0.292 2.881; H -0.230 -2.492 1.637; C 1.219 0.439 -1.727; O 1.848 0.670 -2.622"}}, {"species": "Mn(MeCp)(CO)⁻", "spin": "quartet", "⟨S²⟩_in_ωB97M-V": 4.38, "spins_relaxed": ["doublet", "quartet", "sextet"], "starts_relaxed": {"by the learned potential": 44, "by DFT": 7}, "in_ωB97X-D3(BJ)": {"parts": [{"part": "Mn", "count": 1, "Hirshfeld_charge_e": 0.04, "Hirshfeld_spin": 3.49}, {"part": "MeCp", "count": 1, "distances_Å": {"Mn–C": [2.318, 2.318, 2.446, 2.448, 2.526]}, "Hirshfeld_charge_e": -0.45, "Hirshfeld_spin": 0.16}, {"part": "CO", "count": 1, "distances_Å": {"Mn–C": 1.78}, "Hirshfeld_charge_e": -0.58, "Hirshfeld_spin": -0.65}], "angles_degrees": {"C–Mn–MeCp": [153]}, "zero_point_energy_eV": 3.19, "atoms_Å": "Mn 0.000 0.000 0.000; C 0.943 -2.133 0.736; C 1.411 -2.007 -0.600; C 2.851 -1.961 -1.038; C 0.272 -1.954 -1.449; C -0.900 -2.038 -0.641; C -0.483 -2.150 0.718; H 1.575 -2.188 1.625; H 2.967 -1.350 -1.947; H 3.486 -1.514 -0.257; H 3.247 -2.971 -1.258; H 0.298 -1.847 -2.536; H -1.931 -2.045 -1.001; H -1.137 -2.261 1.585; C 0.578 1.683 -0.049; O 0.990 2.815 -0.090"}}], "notes_on_the_results": {"doubts": ["ωB97M-V is 0.42 eV from CCSD(T) for e⁻ + Mn(MeCp)(CO) → Mn(MeCp) + CO⁺ + 2 e⁻, so the main value is unsure.", "CCSD(T) is unsure, since its triples move it by 0.62 eV for e⁻ + Mn(MeCp)(CO) → Mn(CO)⁺ + MeCp + 2 e⁻.", "In the reference determinant of CCSD(T), Mn(MeCp)(CO) is a mixture of spins (⟨S²⟩ is 6.59, against 6.00 for a pure quintet), which makes CCSD(T) and B2GP-PLYP-D3(BJ) less sure.", "In ωB97M-V, Mn(MeCp)(CO)⁻ is a mixture of spins (⟨S²⟩ is 4.38, against 3.75 for a pure quartet), and no energy is corrected for that.", "In ωB97M-V, Mn(CO)⁻ is a mixture of spins (⟨S²⟩ is 6.78, against 6.00 for a pure quintet), and no energy is corrected for that.", "The methods disagree on the spin of MeCp⁺: the singlet is lower in ωB97M-V, by up to 0.04 eV. The relaxed MeCp⁺ is taken as the triplet in every method.", "In ωB97M-V, Mn(MeCp)(CO)⁻ at the neutral's structure is a mixture of spins (⟨S²⟩ is 4.33, against 3.75 for a pure quartet), and no energy is corrected for that.", "In B2GP-PLYP-D3(BJ), Mn(MeCp)(CO)⁻ at the neutral's structure slid away from the electronic state that it started in.", "In the reference determinant of CCSD(T), Mn(MeCp)(CO) at the anion's structure is a mixture of spins (⟨S²⟩ is 6.57, against 6.00 for a pure quintet), which makes CCSD(T) and B2GP-PLYP-D3(BJ) less sure."]}, "run_times": ["search over shapes, conformers and spins, with the learned potential OrbMol-v2, 2 runs (3 to 16 atoms): 12 to 89 s each on 4 vCPUs (AMD EPYC).", "ωB97X-D3(BJ) relaxations of a neutral species, with its vibrations, and its single points in four functionals and with spin–orbit coupling, and its ions at that structure, its Hartree–Fock orbitals and its dipole in small fields, in PySCF, 2 runs (14 to 16 atoms): 898 to 2,268 s each on 8 vCPUs (AMD EPYC).", "CCSD(T) in a quadruple-zeta basis, in PySCF, 5 runs (16 atoms): 13,479 to 19,527 s each on 32 vCPUs (AMD EPYC, Intel Xeon).", "CCSD(T) in a quadruple-zeta basis, in PySCF, with no result as it passed its time limit: 21,604 s on 32 vCPUs (Intel Xeon).", "CCSD(T) in a quadruple-zeta basis, in PySCF (16 atoms): 9,558 s on 60 vCPUs (Intel Xeon).", "search over the ions' shapes, conformers and spins, with the learned potential OrbMol-v2, 4 runs (3 to 16 atoms): 26 to 146 s each on 4 vCPUs (AMD EPYC).", "ωB97X-D3(BJ) relaxations of a cation, with its vibrations, and its single points in four functionals and with spin–orbit coupling, in PySCF, 2 runs (14 to 16 atoms): 874 to 1,684 s each on 8 vCPUs (AMD EPYC).", "ωB97X-D3(BJ) relaxations of an anion, with its vibrations, and its single points in four functionals and with spin–orbit coupling, in PySCF, 2 runs (14 to 16 atoms): 904 to 3,302 s each on 8 vCPUs (AMD EPYC).", "ωB97X-D3(BJ) relaxations of a neutral species, with its vibrations, and its single points in four functionals and with spin–orbit coupling, and its ions at that structure, its Hartree–Fock orbitals and its dipole in small fields, in PySCF, 3 runs (2 to 13 atoms): 21 to 669 s each on 4 vCPUs (AMD EPYC).", "CCSD(T) in a quadruple-zeta basis, in PySCF, 9 runs (3 to 13 atoms): 64 to 767 s each on 8 vCPUs (AMD EPYC).", "ωB97X-D3(BJ) relaxations of a cation, with its vibrations, and its single points in four functionals and with spin–orbit coupling, in PySCF, 3 runs (2 to 13 atoms): 26 to 481 s each on 4 vCPUs (AMD EPYC).", "ωB97X-D3(BJ) relaxations of an anion, with its vibrations, and its single points in four functionals and with spin–orbit coupling, in PySCF, 2 runs (3 to 13 atoms): 534 to 693 s each on 4 vCPUs (AMD EPYC).", "ωB97X-D3(BJ) relaxations of a cation, with a single point in ωB97M-V, in PySCF (3 atoms): 25 s on 4 vCPUs (AMD EPYC).", "ωB97X-D3(BJ) relaxations of an anion, with a single point in ωB97M-V, in PySCF (3 atoms): 34 s on 4 vCPUs (AMD EPYC).", "CCSD(T) in a quadruple-zeta basis, in PySCF, 6 runs (14 atoms): 3,351 to 7,479 s each on 16 vCPUs (AMD EPYC, Intel Xeon).", "CCSD(T) in a quadruple-zeta basis, in PySCF, 2 runs (2 atoms): 7 to 11 s each on 4 vCPUs (AMD EPYC).", "ωB97X-D3(BJ) relaxations of an anion, in PySCF (2 atoms): 14 s on 4 vCPUs (AMD EPYC)."]}